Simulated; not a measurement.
{"formula": "Ra2Ca2Bi2O", "space_group": "I4/mmm", "property": "relaxed structure and formation energy", "method": {"name": "r²SCAN+rVV10", "program": "dft", "known_error": "On compounds with a large volume per atom in our tests, it missed measured formation enthalpies by 0.06 eV per atom and volumes by 1.7% on average."}, "notes": ["A learned potential took the relaxation's first steps, and DFT finished it. No distortion of lower symmetry was looked for, except any that an order of spins or orbitals brings, so the crystal may be unstable against one.", "The values with spin–orbit coupling rest on a further run, with no atom moved. All the others leave it out.", "The hull is built from a list of measured and predicted phases of these elements, in the same method. Most of those were relaxed by a learned potential and then loosely by DFT, which in a few left the potential's cell as it was.", "Without spin–orbit coupling, which lowers free atoms of Tl, Pb, Bi and Po, the cohesive energy is too high.", "The formation energy is relative to bcc Ra, fcc Ca, rhombohedral Bi and O₂ molecules.", "Our list of phases has no other structure of this formula, so none was compared.", "Nearly all the compounds of Ra from which the hull is built are copies of like elements' compounds, so a missing competing phase is likelier than usual.", "Radium has no stable isotope, so this crystal is radioactive.", "Its two gaps alone don't show whether spin–orbit coupling has inverted the bands.", "Without spin–orbit coupling, the gap in r²SCAN+rVV10 of a compound of Pb, Bi or Po can be far wider than the real one, as it is in PbTe and Bi₂Te₃.", "With spin–orbit coupling a gap in r²SCAN+rVV10 is usually too narrow, unless the bands are inverted, so it needn't be nearer the real one than the gap without."], "structure": {"cell": {"a": 5.005, "c": 18.227}, "sites": [["Ra", "4e", 0, 0, 0.1646], ["Ca", "4c", 0, 0.5, 0], ["Bi", "4e", 0, 0, 0.3762], ["O", "2a", 0, 0, 0]], "relaxed_in": "r²SCAN+rVV10", "before_relaxation": {"source": "a guess, made by putting other elements into another crystal's structure, with its cell estimated from like compounds, by learned potentials and a fit to DFT's volumes", "space_group": "I4/mmm", "cell": {"a": 5.059, "c": 18.478}, "sites": [["Ra", "4e", 0, 0, 0.162], ["Ca", "4c", 0, 0.5, 0], ["Bi", "4e", 0, 0, 0.379], ["O", "2a", 0, 0, 0]]}}, "values": {"formation_energy_eV_per_atom": -1.714, "energy_above_hull_meV_per_atom": 0, "cohesive_energy_eV_per_atom": 3.96, "band_gap_eV": 0.71, "gap_is_direct": true, "least_direct_gap_eV": 0.71, "density_g_per_cm3": 7.03, "volume_Å3_per_atom": 32.61, "magnetic_order": "none", "formation_energy_with_spin_orbit_eV_per_atom": -1.704, "band_gap_with_spin_orbit_eV": 0.12, "least_direct_gap_with_spin_orbit_eV": 0.12, "dimensions_of_bonding": 3, "is_polar": false, "nearest_neighbours_Å": {"Ca–O": 2.5, "Ra–O": 3.0, "Ca–Bi": 3.37}, "neighbours": {"Ra": "1 O at 3.00 Å and 5 Bi (4 at 3.62 and 1 at 3.86 Å)", "Ca": "2 O at 2.50 Å (180° apart) and 4 Bi at 3.37 Å", "Bi": "4 Ca at 3.37 Å and 5 Ra (4 at 3.62 and 1 at 3.86 Å)", "O": "4 Ca at 2.50 Å and 2 Ra at 3.00 Å [OCa₄Ra₂ octahedron]"}, "shortest_distances_of_other_pairs_Å": {"Ca–Ca": 3.54, "Ra–Ca": 3.91}, "lowest_mixture_of_other_formulas": [{"formula": "Ra3Bi2", "space_group": "I-42d", "share_of_atoms": 0.476, "formation_energy_eV_per_atom": -1.041, "structure_is_by_analogy": true}, {"formula": "Ca4Bi2O", "space_group": "I4/mmm", "share_of_atoms": 0.333, "formation_energy_eV_per_atom": -1.757, "structure_is_from": "the Materials Project"}, {"formula": "CaO", "space_group": "Fm-3m", "share_of_atoms": 0.191, "formation_energy_eV_per_atom": -3.28, "structure_is_from": "the Materials Project"}], "energy_above_that_mixture_meV_per_atom": -8}, "notes_on_the_results": {"notes": ["The relaxed crystal is itself among the listed phases, one built by analogy with a form of Ba₂Ca₂Bi₂O.", "No moments survive from a start with parallel spins.", "The band gap is direct, at the zone-boundary point k = (0, 0, 1). Here k is in the reciprocal axes of the conventional cell."]}, "run_times": {"relaxation_and_ground_state": ["The learned potential PET-MAD, first guess at the structure, which DFT may not use (7 atoms): 13 s on 4 vCPUs (AMD EPYC).", "r²SCAN+rVV10 single point, 3 runs (7 atoms): from 30 s (243 k-points) to 87 s (75 k-points, spin-polarised) on 4 vCPUs (Intel Xeon), summing to 2.5 min.", "r²SCAN+rVV10 relaxation (7 atoms, 72 k-points, 5 steps): 73 s on 4 vCPUs (Intel Xeon).", "r²SCAN+rVV10 single point with band energies, 2 runs (7 atoms, 100 k-points): 22 s (bands at 3 k-points) and 44 s (bands at 61 k-points) on 4 vCPUs (Intel Xeon).", "r²SCAN+rVV10+SOC single point with band energies, 2 runs (7 atoms, 75 k-points): 25 s (bands at 6 k-points) and 41 s (with a search for the band edges over many further k-points) on 16 vCPUs.", "Together these used 38 vCPU-minutes."]}}